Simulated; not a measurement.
{"formula": "Ce2MnCoSb2O2", "space_group": "Pm", "property": "relaxed structure and formation energy", "method": {"name": "r²SCAN", "program": "dft", "known_error": "On magnetic metals in our tests, it missed measured formation enthalpies by 0.08 eV per atom and volumes by 2% on average. Its competing phases and elements may have used any of our builds. Put on one zero, their energies agreed within 0.13 meV per atom in nine of ten, but about one magnetic run in fifty ended in another state."}, "notes": ["The values with spin–orbit coupling rest on a further run, with no atom moved and the spins started along c. All the others leave it out.", "The hull is built from a list of measured and predicted phases of these elements, in the same method. Most of those were relaxed by a learned potential and then loosely by DFT, which in a few left the potential's cell as it was.", "In our tests the cohesive energies of 22 transition metals missed by 0.4 eV per atom on average, and a compound carries its elements' errors in proportion.", "The states at the Fermi level are averaged over about 0.1 eV.", "A label such as Ce1 counts that element's sites, in the structure's order.", "Our list of phases has no other structure of this formula, so none was compared.", "r²SCAN leaves the 4f electron of trivalent Ce at the Fermi level, which can make an insulator a metal. A partly filled 4f shell has several states in r²SCAN, and a calculation can end in one that is up to 0.1 eV per atom above the lowest.", "r²SCAN can give a metal moments that are too large, or that the real one lacks, and can choose the wrong order.", "The moment on Ce is the spin alone, without the orbital moment, which opposes the spin and is usually larger."], "caution": "Some of these results are doubtful; see the notes after them.", "values": {"formation_energy_eV_per_atom": -1.859, "energy_above_hull_meV_per_atom": 46, "cohesive_energy_eV_per_atom": 5.19, "band_gap_eV": 0.0, "states_at_fermi_level_per_eV_per_atom": 0.44, "unenhanced_sommerfeld_coefficient_mJ_per_K2_per_mol_of_atoms": 1.03, "density_g_per_cm3": 6.99, "volume_Å3_per_atom": 19.9, "magnetic_order": "antiferromagnetic", "kind_of_order_is_decided_in_this_method": true, "net_moment_μB_per_formula_unit": 0.0, "formation_energy_with_spin_orbit_eV_per_atom": -1.861, "band_gap_with_spin_orbit_eV": 0.0, "states_at_fermi_level_with_spin_orbit_per_eV_per_atom": 0.65, "dimensions_of_bonding": 3, "is_polar": true, "nearest_neighbours_Å": {"Ce–O": 2.35, "Co–Sb": 2.64, "Mn–Sb": 2.65}, "neighbours": {"Ce1 and Ce2": "4 O at 2.35 to 2.39 Å, 4 Sb at 3.43 to 3.46 Å and 4 Ce at 3.73 Å", "Mn": "4 Sb (1 at 2.65, 1 at 2.66 and 2 at 2.67 Å) and 4 Co (2 at 2.75 and 2 at 3.06 Å)", "Co": "4 Sb (1 at 2.64, 2 at 2.66 and 1 at 2.69 Å) and 4 Mn (2 at 2.75 and 2 at 3.06 Å)", "Sb1 and Sb2": "2 Mn at 2.65 to 2.67 Å, 2 Co at 2.64 to 2.69 Å and 4 Ce at 3.43 to 3.46 Å", "O1 and O2": "4 Ce at 2.35 to 2.39 Å [OCe₄ tetrahedron, angles 104 to 121°]"}, "shortest_distances_of_other_pairs_Å": {"Ce–Mn": 3.98}, "lowest_mixture_of_other_formulas": [{"formula": "Ce2SbO2", "space_group": "I4/mmm", "share_of_atoms": 0.455, "formation_energy_eV_per_atom": -2.926, "structure_is_from": "the Materials Project"}, {"formula": "CeMnSbO", "space_group": "P4/nmm", "share_of_atoms": 0.273, "formation_energy_eV_per_atom": -1.946, "structure_is_from": "the Materials Project"}, {"formula": "Co2MnSb", "space_group": "Fm-3m", "share_of_atoms": 0.227, "formation_energy_eV_per_atom": -0.165, "structure_is_from": "the Materials Project"}, {"formula": "CoSb3", "space_group": "Im-3", "share_of_atoms": 0.045, "formation_energy_eV_per_atom": -0.142, "structure_is_from": "the Materials Project"}], "energy_above_that_mixture_meV_per_atom": 46}, "structure": {"cell": {"a": 4.109, "b": 4.103, "c": 9.446, "beta": 91.35}, "sites": [["Ce", "1a", 0, 0, 0], ["Ce", "1b", 0.4877, 0.5, 0.7523], ["Mn", "1a", 0.4659, 0, 0.3742], ["Co", "1b", 0.0187, 0.5, 0.3755], ["Sb", "1a", 0.9768, 0, 0.5527], ["Sb", "1b", 0.5158, 0.5, 0.1958], ["O", "1a", 0.4983, 0, 0.8755], ["O", "1b", 0.997, 0.5, 0.8745]], "relaxed_in": "r²SCAN", "before_relaxation": {"source": "a calculated one from the Open Quantum Materials Database", "space_group": "P-4m2", "cell": {"a": 4.221, "c": 9.671}, "sites": [["Ce", "2g", 0, 0.5, 0.38], ["Mn", "1a", 0, 0, 0], ["Co", "1b", 0.5, 0.5, 0], ["Sb", "2g", 0, 0.5, 0.8205], ["O", "1c", 0.5, 0.5, 0.5], ["O", "1d", 0, 0, 0.5]]}}, "notes_on_the_results": {"notes": ["DFT reaches this structure both by itself and after a learned potential has taken the relaxation's first steps. No distortion of lower symmetry was looked for, except any that an order of spins or orbitals brings, so the crystal may be unstable against one.", "The crystal's relaxation began in space group P-4m2 with 8 atoms in the primitive cell, and didn't keep that symmetry.", "Through its 4 O, each Ce shares edges with 4 Ce, and corners with 4 Ce (Ce–O–Ce 120 to 121°). That count leaves out Mn, Co and Sb.", "The formation energy is relative to fcc Ce, antiferromagnetic δ-Mn (lower in r²SCAN than its usual form), ferromagnetic fcc Co (lower in r²SCAN than its usual form), rhombohedral Sb and O₂ molecules.", "Spin–orbit coupling's change in the states at the Fermi level is so large that it may come from a sharp peak in the density of states, and is then unreliable."]}, "run_times": {"relaxation_and_ground_state": ["The learned potential PET-OMat, first guess at the structure, which DFT may not use (8 atoms): 7 s on 4 vCPUs (AMD EPYC).", "r²SCAN single point, 8 runs (spin-polarised): from 20 s (8 atoms, 64 k-points) to 67 s (16 atoms, 144 k-points, light settings) on 4 vCPUs (Intel Xeon), summing to 6.1 min.", "r²SCAN single point, 6 runs (16 atoms, spin-polarised): from 30 s (150 k-points, light settings) to 1.7 min (280 k-points) on 16 vCPUs (Intel Xeon), summing to 5.0 min.", "r²SCAN relaxation, 5 runs (spin-polarised): from 34 s (8 atoms, 256 k-points, 7 steps) to 4.1 min (16 atoms, 280 k-points, 5 steps) on 16 vCPUs (Intel Xeon), summing to 13 min.", "r²SCAN relaxation (8 atoms, 100 k-points, spin-polarised, 6 steps): 48 s on 4 vCPUs (Intel Xeon).", "r²SCAN single point, 7 runs (spin-polarised): from 88 s (8 atoms, 64 k-points) to 7.3 min (8 atoms, 294 k-points, light settings) on 4 vCPUs (Intel Xeon), summing to 26 min.", "r²SCAN single point (16 atoms, 150 k-points, spin-polarised, light settings): 4.9 min on 16 vCPUs (Intel Xeon).", "r²SCAN relaxation (8 atoms, 256 k-points, spin-polarised, 7 steps): 3.7 min on 16 vCPUs (Intel Xeon).", "r²SCAN single point with band energies (16 atoms, 280 k-points, bands at 218 k-points, spin-polarised): 2.9 min on 16 vCPUs (Intel Xeon).", "r²SCAN single point with density of states (16 atoms, 70 k-points, 560-point k-mesh for the density of states, spin-polarised): 55 s on 16 vCPUs (Intel Xeon).", "r²SCAN+SOC single point with density of states (16 atoms, 70 k-points, 560-point k-mesh for the density of states): 92 s on 16 vCPUs (AMD EPYC).", "Together these used 11 vCPU-hours."]}}